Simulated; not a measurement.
{"series": "Crystals of M(C5H9N2)4 (C5H9N2 is CC(=N)C=C(C)[NH-])", "what_changes": "the metal M, or the crystal's form", "about": "These values are gathered from the members' own records, and the series may have further members that aren't given here. A pair of members is compared in the methods that have both. The methods disagree on it if two put it in opposite orders, each by more than any stated margin, and it's otherwise too close to tell if one is within that margin. Signs are counted likewise. A percentage is null where the mean size is within the margin. Agreement between methods doesn't show that they're right.", "quantities": [{"quantity": "the static energy of sublimation, in kJ/mol", "methods_and_checks": ["Plane-wave PAW DFT in VASP 6.6.1, at 520 eV, without spin–orbit coupling. rev-vdW-DF2 relaxed the crystal, with its cell and in its starting symmetry unless a mode at Γ proved clearly unstable, and the free molecule. r²SCAN-D4, r²SCAN+rVV10 and, in all but the dearest crystals, PBE0-D4 are single points on those structures. The compound is taken to stay this crystal and to evaporate whole: melting, other crystal forms, the loss of a ligand and decomposition weren't calculated, so a value doesn't show that it can be sublimed. In a check against measurements, rev-vdW-DF2 met our marks for enthalpies and temperatures, but missed our mark for changes between like compounds. They're mostly halides, carbonyls, cyclopentadienyls and β-diketonates, with no amide or alkoxide. Some vibrations, single points and gases' shapes were redone after its first scores. On 69 measured crystals the enthalpy's mean error was 13% in rev-vdW-DF2, 13% in r²SCAN-D4, 19% in r²SCAN+rVV10 and 11% in PBE0-D4, with biases of +8%, +3%, +17% and +3%. Part of that is the measurements', as two of one compound differ by 13% on average, in the 39 that have several. In rev-vdW-DF2 the change between 92 like pairs was off by 14 kJ/mol (81% of its mean size), with the right sign in 40 of the 53 changes of 10 kJ/mol or more. On 29, the kelvins at which a measured pressure is reached were off by 8%, 12%, 8% and 12%, in that order of methods, and the pressures by a mean 1.0, 1.6, 1.0 and 1.7 powers of ten. For the 16 metal-organics, hypothetical packings included, log10 of the calculated pressure over the measured one averaged +1.2, +1.9, +0.1 and +2.4, and 9 M(acac)3's entropies of sublimation were 12 to 20% too high, which r²SCAN+rVV10's high enthalpies offset. Hypothetical packings were off by 24% in 25 enthalpies and 15% in 6 temperatures, in rev-vdW-DF2. The worst temperature, ZrBr4's, was off by -44%."], "members": [{"member": "Zr(C5H9N2)4 in P2_1/c, COD 4312380", "rev-vdW-DF2": 168.2, "r²SCAN-D4": 155.1, "r²SCAN+rVV10": 179.6, "PBE0-D4": 143.7}, {"member": "Hf(C5H9N2)4 in P2_1/c, hypothetical, packed as its analogue in COD 4312380", "rev-vdW-DF2": 168.4, "r²SCAN-D4": 154.7, "r²SCAN+rVV10": 179.9, "PBE0-D4": 143.3}], "agreement": {"margin": 2.0, "all methods": {"on_each_member's_sign": {"agree": 2, "disagree": 0}, "on_each_pair's_order": {"agree": 0, "disagree": 0, "too_close_to_tell": 1}}, "r²SCAN-D4 against rev-vdW-DF2": {"on_each_member's_sign": {"agree": 2, "disagree": 0}, "on_each_pair's_order": {"agree": 0, "disagree": 0, "too_close_to_tell": 1}, "mean_difference": -13.4, "mean_absolute_difference_as_percent_of_the_mean_size": 8.0, "mean_absolute_difference_in_changes_between_members_as_percent_of_their_mean_size": null}, "r²SCAN+rVV10 against rev-vdW-DF2": {"on_each_member's_sign": {"agree": 2, "disagree": 0}, "on_each_pair's_order": {"agree": 0, "disagree": 0, "too_close_to_tell": 1}, "mean_difference": 11.5, "mean_absolute_difference_as_percent_of_the_mean_size": 6.8, "mean_absolute_difference_in_changes_between_members_as_percent_of_their_mean_size": null}, "PBE0-D4 against rev-vdW-DF2": {"on_each_member's_sign": {"agree": 2, "disagree": 0}, "on_each_pair's_order": {"agree": 0, "disagree": 0, "too_close_to_tell": 1}, "mean_difference": -24.8, "mean_absolute_difference_as_percent_of_the_mean_size": 14.7, "mean_absolute_difference_in_changes_between_members_as_percent_of_their_mean_size": null}}}]}